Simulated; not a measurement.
{"formula": "BiAlO3", "space_group": "R3c", "property": "point defect", "of": {"defect": "Pb on Bi's site"}, "method": {"name": "HSE06 supercell at one k-point, with the atoms held where r²SCAN left them after a search in PBEsol, and corrected for its size", "program": "VASP 6.6.1, with our DFT code for the band gap and the permittivities, and pydefect 0.10.1 for the correction", "known_error": "Only two deep acceptors' levels were checked, which were 0.06 and 0.13 eV deeper than measured."}, "notes": ["Charges from +1 to −1 were calculated, in a supercell of 80 atoms whose images lie 10.7 Å apart. There, at one mean-value k-point, away from Γ, VASP relaxed seven defect structures with PBEsol, and then, with r²SCAN, the best at each charge that the defect held. A relaxation stops, often at its first step in the second functional, once it is predicted to gain under 4 meV more in the first or 8 meV in the second, and that gain is counted. One that runs out of steps may have up to 50 meV left. The size correction (after Kumagai and Oba) uses a static permittivity of 30 to 56 by axis.", "Spin–orbit coupling is left out, and could move a level in the 6p shell of Pb by half an eV or more, though hardly one in its 6s shell.", "Only the nearest neighbours are listed, so longer bonds may be left out.", "In such a compound of Bi, HSE06's gap may be too wide as well as too narrow, and the levels' depths err with it.", "The remaining notes are on the crystal's structure and ground state.", "The measured crystal that matches it was made under high pressure, and may be only metastable at normal pressure.", "A real form can lie above another if it is made at high pressure or temperature. DFT can also misrank two forms, as r²SCAN puts rutile above anatase, and hcp Co above bcc.", "With spin–orbit coupling a gap in r²SCAN is usually too narrow, so it needn't be nearer the real one than the gap without."], "caution": "The crystal's structure or ground state is in some doubt; see the notes after the results.", "values": {"host_band_gap_eV": 4.14, "stable_charges": [1, -1], "transition_levels": [{"charges": "+1/-1", "above_valence_band_eV": 1.08, "below_conduction_band_eV": 3.06}]}, "structure": {"cell": {"a": 5.373, "c": 13.358}, "sites": [["Bi", "6a", 0, 0, 0], ["Al", "6a", 0, 0, 0.2241], ["O", "18b", 0.1352, 0.3445, 0.295]], "relaxed_in": "r²SCAN", "starting_structure": "a measured one from the Crystallography Open Database"}, "ground_state": {"method": "r²SCAN", "program": "our DFT code", "energy_above_hull_meV_per_atom": 53, "magnetic_order": "none"}, "notes_on_the_results": {"notes": ["VASP then ran HSE06 on four of the defect's structures and on the perfect cell, with the atoms held. Those are the states that were stable in r²SCAN or might become so, and the hybrid hasn't tested any other charge. The valence-band top is the perfect cell's highest level, moved by r²SCAN's step from its k-point to the true top, and the gap of 4.1 eV is HSE06's by our DFT code. These values leave out spin–orbit coupling, which narrows the ground state's gap by 0.43 eV.", "As the Fermi level rises through the gap, the defect's charge goes from +1 to −1. (+1/−1) lies 1.08 eV above the valence-band top and 3.06 eV below the conduction-band bottom. It takes more than one electron at once (negative U), and there the charge 0 lies 0.16 eV higher.", "Counting from the valence-band top, the study from r²SCAN's energies, in the same gap, has (+1/−1) at 1.22 eV.", "At a charge of −1, it has 12 O at 2.51 to 3.04 Å, where Bi had 12 O at 2.29 to 3.18 Å. At a charge of +1, it has 6 O at 2.26 to 2.30 Å, where Bi had 6 O at 2.29 to 2.54 Å.", "The remaining notes are on the crystal's structure and ground state.", "Another structure of this formula, one built by analogy with a form of BiGaO₃, in space group Pcca, lies 7 meV per atom below the crystal.", "Without spin–orbit coupling, a wide gap in r²SCAN of an oxide of Bi is typically within about 10% of the measured edge of absorption."]}, "run_times": {"this_property": ["Our DFT code, r²SCAN single point (10 atoms, 108 k-points): 6 s on 4 vCPUs (AMD EPYC).", "Our DFT code, HSE06 single point with band energies (10 atoms, 4×4×4 k-mesh, bands at 1 k-point): 13 s on 16 vCPUs (AMD EPYC).", "Our DFT code, r²SCAN single point with band energies (10 atoms, 196 k-points, bands at 4 k-points): 8 s on 4 vCPUs (AMD EPYC).", "Our DFT code, r²SCAN DFPT Γ-point phonons, permittivity and Born charges with their ground state (10 atoms, 108 k-points, further k-points of its own for the field's response): 13 s on 16 vCPUs (AMD EPYC).", "pydefect, finite-size charge corrections, 15 runs: 2 to 3 s each on 4 vCPUs, summing to 36 s.", "Its runs, timed or not, include those on the perfect crystal, and the semilocal search for the defect's structures."]}}